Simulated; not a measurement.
{"formula": "CeCuOS", "space_group": "P4/nmm", "property": "magnetic ground state among collinear orders", "method": {"name": "r²SCAN", "program": "dft", "known_error": "On compounds of Ce, Yb and the actinides in our tests, it told rightly whether a magnet has a net moment or is an antiferromagnet in 29 of 41, and gave moments to 30 of 43 that have no magnetic order."}, "notes": ["The moments are spins alone, and a site's is that within a sphere whose radius is about 0.4 of its atom's shortest bond.", "r²SCAN leaves the 4f electron of trivalent Ce at the Fermi level, which can make an insulator a metal. A partly filled 4f shell has several states in r²SCAN, and a calculation can end in one that is up to 0.1 eV per atom above the lowest. r²SCAN binds monovalent Cu in oxides too weakly against divalent Cu and the metal, by about 0.1 eV for each Cu atom in our test against measurement. So it makes Cu₂O unstable against CuO and Cu, though the real one is stable.", "Beside the open 4f shell of trivalent Ce, Eu or Yb, the gap in r²SCAN usually opens at the 4f levels, and was 4 to 8 times too narrow in our tests on five oxides.", "The moment on Ce is the spin alone, without the orbital moment, which opposes the spin and is usually larger."], "caution": "Some of these results are doubtful; see the notes after them.", "values": {"magnetic_order": "ferromagnetic", "kind_of_order_is_decided_in_this_method": false, "net_moment_μB_per_formula_unit": 1.0, "magnetisation_T": 0.18, "site_moments_μB": {"Ce": 0.92}, "list_of_orders_from_another_structure_or_filling": [{"order": "spins opposed in half of the Ce–Ce pairs at 3.74 Å, half at 3.92 Å and half at 6.60 Å", "energy_meV_per_magnetic_atom": -82}, {"order": "spins opposed in half of the Ce–Ce pairs at 3.74 Å, all at 3.92 Å and half at 6.60 Å", "energy_meV_per_magnetic_atom": -36}, {"order": "spins opposed in all of the Ce–Ce pairs at 3.74 Å, none at 3.92 Å and all at 6.60 Å", "energy_meV_per_magnetic_atom": -8.9}, {"order": "parallel spins", "energy_meV_per_magnetic_atom": 0}]}, "structure": {"origin_choice": 2, "cell": {"a": 3.939, "c": 8.476}, "sites": [["Ce", "2c", 0.25, 0.25, 0.3522], ["Cu", "2a", 0.75, 0.25, 0], ["O", "2b", 0.75, 0.25, 0.5], ["S", "2c", 0.25, 0.25, 0.8381]], "relaxed_in": "r²SCAN", "starting_structure": "a calculated one from the Materials Project"}, "ground_state": {"method": "r²SCAN", "program": "dft", "energy_above_hull_meV_per_atom": 47}, "notes_on_the_results": {"notes": ["By their coarse meshes of k-points, the list's energies can be several meV off.", "The magnetic order is undecided, since an order that lay near or below parallel spins in rougher runs has no final run on this structure. The values are for the lowest that has one.", "This is the lowest state found from seven collinear starts. The list's distances and energies, per Ce, are from rougher runs with fewer k-points, on the structure to which parallel spins first relaxed. With the two compared states relaxed and with the full k-points, the best other state lies 1.8 meV per Ce higher. The list leaves out further states, from +1.5 up.", "Parallel spins gain 87 meV per Ce by a distortion that changes the crystal's symmetry, to which an opposed order led. Much of that gain may come from another filling of the f orbitals, and not from the atoms' moves.", "A distortion to a lower symmetry shifts atoms by up to 0.02 Å, which is averaged out in the structure that is given. Before that averaging, Ce has 4 O (1 at 2.31 and 3 at 2.34 Å).", "Another order, which lay 36 meV per Ce below parallel spins in the rougher runs, has no final run on this state's structure. So their lead may be smaller.", "The list is from before parallel spins gained 87 meV per Ce, so its differences hold much of that gain, and aren't couplings of the spins."]}}